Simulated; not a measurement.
{"formula": "Co4B2S6O25", "space_group": "P-1", "property": "relaxed structure and formation energy", "method": {"name": "r²SCAN+U (U = 2.3 eV on Co)", "program": "dft", "known_error": "On oxides and halides with a U in our tests, it missed measured formation enthalpies by 0.03 eV per atom and volumes by 1% on average. Its competing phases and elements may have used any of our builds. Put on one zero, their energies agreed within 0.13 meV per atom in nine of ten, but about one magnetic run in fifty ended in another state."}, "notes": ["A learned potential took the relaxation's first steps, and DFT finished it. No distortion of lower symmetry was looked for, except any that an order of spins or orbitals brings, so the crystal may be unstable against one.", "The hull is built from a list of measured and predicted phases of these elements, in the same method. Most of those were relaxed by a learned potential and then loosely by DFT, which in a few left the potential's cell as it was.", "The energies of the metals with a U, and of O₂, F₂ and Cl₂, each have a shift that is fitted to measured formation enthalpies.", "A label such as Co1 counts that element's sites, in the structure's order.", "The crystal's structure is within 0.1 Å of space group P-3.", "Our list of phases has no other structure of this formula, so none was compared.", "In our tests on oxides, the gap in r²SCAN with a U missed measured ones by 0.5 eV on average, and was about as often too wide as too narrow.", "r²SCAN+U can choose the wrong magnetic order, or give one to a crystal that really has none.", "With a U, an order of the d orbitals can distort a crystal far more than it really does."], "caution": "Some of these results are doubtful; see the notes after them.", "values": {"formation_energy_eV_per_atom": -1.663, "energy_above_hull_meV_per_atom": 0, "band_gap_eV": 3.64, "gap_is_direct": false, "least_direct_gap_eV": 3.73, "density_g_per_cm3": 3.36, "volume_Å3_per_atom": 11.35, "magnetic_order": "ferrimagnetic", "kind_of_order_is_decided_in_this_method": true, "net_moment_μB_per_formula_unit": 0.0, "dimensions_of_bonding": 3, "is_polar": false, "nearest_neighbours_Å": {"B–O": 1.35, "S–O": 1.45, "Co–O": 2.03}, "neighbours": {"Co1 and Co2": "6 O at 2.03 to 2.16 Å [CoO₆ octahedron, angles 76 to 97°]", "B": "4 O (1 at 1.35 and 3 at 1.50 Å)", "S1, S2 and S3": "4 O at 1.45 to 1.51 Å", "O1": "2 B at 1.35 Å (180° apart)", "O2, O3, O4, O11, O12 and O13": "1 S at 1.45 to 1.46 Å and 1 Co at 2.03 to 2.06 Å (S–O–Co 142 to 147°)", "O5, O6 and O7": "1 S at 1.49 Å and 2 Co at 2.14 to 2.16 Å", "O8, O9 and O10": "1 B at 1.50 Å and 1 S at 1.51 Å (B–O–S 129°)"}, "shortest_distances_of_other_pairs_Å": {"Co–Co": 3.01}, "lowest_mixture_of_other_formulas": [{"formula": "CoS2O7", "space_group": "P-1", "share_of_atoms": 0.54, "formation_energy_eV_per_atom": -1.473, "structure_is_from": "our own calculations"}, {"formula": "CoSO4", "space_group": "Cmcm", "share_of_atoms": 0.324, "formation_energy_eV_per_atom": -1.553, "structure_is_from": "the Materials Project"}, {"formula": "B2O3", "space_group": "P3_121", "share_of_atoms": 0.135, "formation_energy_eV_per_atom": -2.632, "structure_is_from": "the Materials Project"}], "energy_above_that_mixture_meV_per_atom": -8}, "structure": {"cell": {"a": 7.583, "b": 7.963, "c": 8.014, "alpha": 60.22, "beta": 89.96, "gamma": 89.93}, "sites": [["Co", "2i", 0.0493, 0.6663, 0.6654], ["Co", "2i", 0.4459, 0.6665, 0.6652], ["B", "2i", 0.1779, 0.9993, 0.9997], ["S", "2i", 0.2514, 0.0421, 0.3087], ["S", "2i", 0.2514, 0.3081, 0.6486], ["S", "2i", 0.2511, 0.6458, 0.0411], ["O", "1a", 0, 0, 0], ["O", "2i", 0.0902, 0.5785, 0.1552], ["O", "2i", 0.0911, 0.1577, 0.2618], ["O", "2i", 0.0908, 0.2601, 0.5814], ["O", "2i", 0.2478, 0.5142, 0.6015], ["O", "2i", 0.248, 0.6001, 0.882], ["O", "2i", 0.2478, 0.8813, 0.5123], ["O", "2i", 0.2591, 0.1927, 0.8658], ["O", "2i", 0.2586, 0.8645, 0.9404], ["O", "2i", 0.2596, 0.9405, 0.1917], ["O", "2i", 0.4114, 0.155, 0.2712], ["O", "2i", 0.4123, 0.2693, 0.575], ["O", "2i", 0.4117, 0.5718, 0.1532]], "relaxed_in": "r²SCAN+U (U = 2.3 eV on Co)", "before_relaxation": {"source": "a calculated one from the Open Quantum Materials Database", "space_group": "P-3", "cell": {"a": 7.91, "c": 7.47}, "sites": [["Co", "2d", "1/3", "2/3", 0.0495], ["Co", "2d", "1/3", "2/3", 0.446], ["B", "2c", 0, 0, 0.1805], ["S", "6g", 0.0439, 0.3525, 0.7484], ["O", "1a", 0, 0, 0], ["O", "6g", 0.0666, 0.8691, 0.2615], ["O", "6g", 0.1112, 0.5921, 0.2493], ["O", "6g", 0.1586, 0.4164, 0.9135], ["O", "6g", 0.162, 0.4234, 0.5869]]}}, "notes_on_the_results": {"notes": ["The crystal's relaxation began in space group P-3 with 37 atoms in the primitive cell, and didn't keep that symmetry.", "Through its 6 O, each Co shares a face with 1 Co, and corners with 6 S. Through its 4 O, B shares corners with 1 B (B–O–B 180°) and 3 S. Through its 4 O, each S shares corners with 4 Co and 1 B.", "The formation energy is relative to Co's fitted energy, α-rhombohedral B, orthorhombic S₈ and O₂'s fitted energy.", "The relaxed crystal is itself among the listed phases, one from OQMD.", "Its opposed Co moments are equal, as in an antiferromagnet, and it counts as ferrimagnetic only because no symmetry relates their sites.", "Occupations of the d shells' natural orbitals, out of 1 for each spin, with U = 2.3 eV on Co: Co1, majority 1.00 × 3, 0.99 × 2 and minority 1.00, 0.99, 0.09 × 2, 0.03; Co2, majority 1.00 × 3, 0.99 × 2 and minority 1.00, 0.99, 0.09 × 2, 0.03.", "The electrons with a U may settle in several states, and this is the lowest that a search found in this cell. The orbitals with a U have less symmetry than the starting structure, and the atoms were free to follow.", "The band gap runs from the top of the valence bands at the zone-boundary point k = (0.5, 0, 0) in the spin of the positive moments to the bottom of the conduction bands at the zone-boundary point k = (0.5, 0, 0.5) in the other. The least direct gap within one spin lies at the zone-boundary point k = (0.5, 0, 0). Here k is in the reciprocal axes of the conventional cell."]}, "run_times": {"relaxation_and_ground_state": ["The learned potential PET-OMat, first guess at the structure, which DFT may not use (37 atoms): 12 s on 4 vCPUs (AMD EPYC).", "r²SCAN+U single point, 47 runs: from 10 s (37 atoms, 3×3×3 k-mesh, spin-polarised, light settings) to 97 s (74 atoms, 60 k-points, spin-polarised) on 16 vCPUs (AMD EPYC), summing to 16 min.", "r²SCAN+U search for the lowest filling of the orbitals, 3 runs (37 atoms, spin-polarised, light settings): from 58 s (8 k-points) to 15 min (9 k-points) on 4 vCPUs (AMD EPYC), summing to 26 min.", "r²SCAN+U relaxation, 6 runs (37 atoms, spin-polarised): from 36 s (3×3×3 k-mesh, 4 steps) to 91 s (120 k-points, 2 steps) on 16 vCPUs (AMD EPYC), summing to 6.4 min.", "r²SCAN+U single point with band energies, 2 runs (37 atoms, 120 k-points, spin-polarised): 66 s (bands at 59 k-points) and 97 s (bands at 125 k-points) on 16 vCPUs (AMD EPYC).", "Together these used 8.6 vCPU-hours."]}}